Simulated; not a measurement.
{"formula": "SrPuGe", "space_group": "P4/nmm", "property": "orbital make-up of the electronic states", "method": {"name": "r²SCAN, with Löwdin's projections of the states", "program": "our DFT code", "known_error": "In our tests on 61 crystals, our DFT code and VASP agreed within 0.05 eV on a centre and 1 point on a share nine times in ten, but another choice of orbitals often changes a share by 10 to 60% of itself, and typically moves a centre by 0.1 eV, or by 0.3 for an early metal's d and 0.7 for a metal's p."}, "notes": ["Our DFT code projects the states on free atoms' orbitals, made orthogonal by Löwdin's method, and our own script averages over energy, so counts and shares are approximate.", "A shell's centre is the mean energy of the middle 80% of its filled states, over all its element's atoms, and its marks are the means around their 10% and 90% points. Its count includes its share of the bonds, so a formally empty shell has one too.", "Energies are from the Fermi level, and states are counted down to −12 eV, or −17 for Pu 6d, Ge 4s and Ge 4p. A shell may have gaps between its marks, so its centre is a mean and needn't be a level. Weight in a distant band can pull a mark far out, and the centre too.", "In reality the 5f states of Pu are much changed by spin–orbit coupling and by correlation, which are left out, so their figures are only a rough guide.", "Densities of states are of both spins, and are converged to about 5%, except beside narrow peaks and in dips. Those at the Fermi level are averaged over about 0.1 eV, so beside a steep edge they take in its tail.", "The rest of the states lies in shells that aren't named, such as most elements' outer s, or in no orbital, as between the atoms. Most metals' empty p shells aren't projected on, so their neighbours' counts and shares take in part of that weight.", "The empty d shell of Sr is projected on for the shares, and not for the counts.", "The d shells of Sr and Pu are wide enough to take in part of the neighbours' states, so their weight in the filled states and at the Fermi level can be too high.", "The remaining notes are on the crystal's structure and ground state.", "A partly filled 5f shell has several states in r²SCAN, and a calculation can end in one that is up to 0.1 eV per atom above the lowest, with another gap and another ranking of the magnetic orders. In our tests, r²SCAN's volumes for metals with moments on plutonium ran from 6% too small to 10% too large.", "The ground state's moments on plutonium are the spins alone, without the orbital moments that spin–orbit coupling brings. The real moments on plutonium, and their order, may be quite different, and in many such metals they vanish.", "DFT can miss strong correlation in the 5f bands of plutonium, so the real states at the Fermi level may be quite different.", "r²SCAN can give a metal moments that are too large, or that the real one lacks, and can choose the wrong order."], "structure": {"origin_choice": 2, "cell": {"a": 4.614, "c": 8.283}, "sites": [["Sr", "2c", 0.25, 0.25, 0.3582], ["Pu", "2a", 0.75, 0.25, 0], ["Ge", "2c", 0.25, 0.25, 0.7555]], "relaxed_in": "r²SCAN", "starting_structure": "a calculated one from the Alexandria database"}, "values": {"filled_shells": {"Pu 6d": {"electrons_per_atom": 2.3, "centre_eV": -2.26, "lower_mark_eV": -7.0, "upper_mark_eV": -0.5}, "Pu 5f": {"electrons_per_atom": 5.5, "centre_eV": -0.88, "lower_mark_eV": -1.6, "upper_mark_eV": -0.2}, "Ge 4s": {"electrons_per_atom": 1.4, "centre_eV": -7.91, "lower_mark_eV": -8.3, "upper_mark_eV": -6.4}, "Ge 4p": {"electrons_per_atom": 3.3, "centre_eV": -1.67, "lower_mark_eV": -2.8, "upper_mark_eV": -0.8}}, "states_at_the_fermi_level_per_eV_per_atom": 1.01, "mean_states_per_eV_per_atom_in_ranges_from_the_fermi_level": {"−1.5 to 0 eV": 1.7, "−0.3 to 0 eV": 1.31, "0 to 0.3 eV": 0.79, "0 to 1.5 eV": 0.97}, "shares_at_the_fermi_level_percent": {"Pu 5f": 64, "Pu 6d": 15, "Sr 4d": 9, "Ge 4p": 8, "Ge 4s": 1, "the rest": 3}, "states_at_the_fermi_level_per_eV_per_atom_of_its_element": {"Sr 4d": 0.28, "Pu 6d": 0.46, "Pu 5f": 1.96, "Ge 4s": 0.017, "Ge 4p": 0.24}}, "ground_state": {"method": "r²SCAN", "program": "our DFT code", "energy_above_hull_meV_per_atom": 28, "magnetic_order": "ferromagnetic"}, "notes_on_the_results": {"notes": ["Within 1.5 eV of the Fermi level the density of states, per eV and atom and averaged over about 0.1 eV, is highest (2.66) at −1.25 eV. It stays above half of that from −1.68 to −0.48 eV, which reaches beyond those 1.5 eV. Within 1.5 eV of the Fermi level it is lowest (0.63) at +0.45 eV."]}, "run_times": {"this_property": ["Our DFT code, r²SCAN single point with density of states, 2 runs (6 atoms, 320 k-points, 1,568-point k-mesh for the density of states, spin-polarised): 36 to 37 s each on 16 vCPUs (Intel Xeon).", "Of these, the runs added for the analysis of the shells (methods run: r²SCAN) used 9.9 vCPU-minutes.", "Of these, the runs added for the analysis of the Fermi level (methods run: r²SCAN) used 9.6 vCPU-minutes.", "A calculation may also rest on runs that weren't added for it."]}}